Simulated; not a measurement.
{"formula": "Ba2Ca(PO4)2", "space_group": "C2/m", "property": "band gap under pressure", "method": {"name": "r²SCAN, from cells of slightly less and more volume with the shape and atoms relaxed, at 0 K", "program": "dft", "known_error": "In our tests of r²SCAN on nine mostly stiff crystals without moments, the gap's dE/d ln V was on average 1.0 eV from the measured one and its dE/dP 7 meV per GPa, though a soft crystal's error per GPa can be many times that."}, "notes": ["The remaining notes are on the crystal's structure and ground state.", "The gap in r²SCAN is typically 20 to 30% too narrow, by our tests."], "caution": "Some of these results are doubtful; see the notes after them.", "structure": {"cell": {"a": 12.39, "b": 5.45, "c": 6.821, "beta": 104.79}, "sites": [["Ba", "4i", 0.3267, 0, 0.287], ["Ca", "2a", 0, 0, 0], ["P", "4i", 0.3517, 0, 0.7916], ["O", "4i", 0.2373, 0, 0.6348], ["O", "4i", 0.4473, 0, 0.6856], ["O", "8j", 0.141, 0.2702, 0.0716]], "relaxed_in": "r²SCAN", "starting_structure": "a calculated one, made by putting other elements into a structure from the Materials Project or the Crystallography Open Database and relaxing it with the learned potential PET-OMat"}, "values": {"gap_slope_with_pressure_meV_per_GPa": 40.4, "gap_slope_with_log_volume_eV": -2.36, "least_direct_gap_slope_with_log_volume_eV": -2.12, "hydrostatic_bulk_modulus_GPa": 58.5}, "ground_state": {"method": "r²SCAN", "program": "dft", "energy_above_hull_meV_per_atom": 60, "band_gap_eV": 4.47, "magnetic_order": "none"}, "notes_on_the_results": {"notes": ["With 2% less and more volume (steps of 0.02 in ln V), and the shape and atoms relaxed, the pressure changes by +1.22 and −1.12 GPa, which is a bulk modulus of 58.5 GPa. Each 1% of volume changes a by 0.29%, b by 0.30% and c by 0.36%, and the angles too.", "The r²SCAN gap changes by +47 meV when squeezed and by −48 meV when stretched, so dE/d ln V is −2.36 eV and dE/dP is 40.4 meV per GPa.", "The least direct gap changes by +41 meV when squeezed and by −44 meV when stretched, so its dE/d ln V is −2.12 eV and its dE/dP is 36.3 meV per GPa.", "In this method a strain lowers the structure's energy, so it is mechanically unstable, and these results are for it with its symmetry kept."]}, "run_times": {"this_property": ["r²SCAN relaxation in a fixed cell, 7 runs (13 atoms, 192 k-points): from 9 s (3 steps) to 22 s (5 steps) on 16 vCPUs (AMD EPYC), summing to 1.7 min.", "r²SCAN single point with band energies, 3 runs (13 atoms, 48 k-points): from 16 s to 17 s (both of those: bands at 46 k-points) on 4 vCPUs (AMD EPYC), summing to 49 s.", "Together these used 31 vCPU-minutes."]}}